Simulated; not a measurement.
{"formula": "CaLaCuAu", "space_group": "F-43m", "property": "relaxed structure and formation energy", "method": {"name": "r²SCAN", "program": "our DFT code", "known_error": "On alloys and other crystals with few anions or none in our tests, it missed measured formation enthalpies by 0.05 eV per atom and volumes by 1.5% on average. Its competing phases and elements may have used any of our builds. Put on one zero, their energies agreed within 0.13 meV per atom in nine of ten, but about one magnetic run in fifty ended in another state."}, "notes": ["A learned potential took the relaxation's first steps, and DFT finished it. No distortion of lower symmetry was looked for, except any that an order of spins or orbitals brings, so the crystal may be unstable against one.", "The values with spin–orbit coupling rest on a further run, with no atom moved. All the others leave it out. In our tests on six compounds, our DFT code and VASP differed by 0.01 eV per atom on average in the coupling's effect on the formation energy.", "The hull is built from a list of measured and predicted phases of these elements, in the same method. Most of those were relaxed by a learned potential and then loosely by DFT, which in a few left the potential's cell as it was.", "In our tests the cohesive energies of 22 transition metals missed by 0.4 eV per atom on average, and a compound carries its elements' errors in proportion.", "The states at the Fermi level are averaged over about 0.1 eV.", "The formation energy is relative to fcc Ca, double hcp La, fcc Cu and fcc Au.", "Our list of phases has no other structure of this formula, so none was compared."], "values": {"formation_energy_eV_per_atom": -0.48, "energy_above_hull_meV_per_atom": 60, "cohesive_energy_eV_per_atom": 3.81, "band_gap_eV": 0.0, "states_at_fermi_level_per_eV_per_atom": 0.7, "unenhanced_sommerfeld_coefficient_mJ_per_K2_per_mol_of_atoms": 1.64, "density_g_per_cm3": 7.54, "volume_Å3_per_atom": 24.21, "magnetic_order": "none", "formation_energy_with_spin_orbit_eV_per_atom": -0.492, "band_gap_with_spin_orbit_eV": 0.0, "states_at_fermi_level_with_spin_orbit_per_eV_per_atom": 0.66, "dimensions_of_bonding": 3, "is_polar": false, "nearest_neighbours_Å": {"Ca–Au": 3.16, "Ca–Cu": 3.16, "La–Cu": 3.16}, "neighbours": {"Ca": "4 Cu at 3.16 Å, 4 Au at 3.16 Å and 6 La at 3.64 Å", "La": "4 Cu at 3.16 Å, 4 Au at 3.16 Å and 6 Ca at 3.64 Å", "Cu": "4 La at 3.16 Å and 4 Ca at 3.16 Å", "Au": "4 Ca at 3.16 Å and 4 La at 3.16 Å"}, "shortest_distances_of_other_pairs_Å": {"Cu–Au": 3.64}, "lowest_mixture_of_other_formulas": [{"formula": "LaCu2", "space_group": "P6/mmm", "share_of_atoms": 0.375, "formation_energy_eV_per_atom": -0.195, "structure_is_from": "the Materials Project"}, {"formula": "LaAu", "space_group": "Cmcm", "share_of_atoms": 0.25, "formation_energy_eV_per_atom": -0.9, "structure_is_from": "the Materials Project"}, {"formula": "Ca5Au3", "space_group": "I4/mcm", "share_of_atoms": 0.2, "formation_energy_eV_per_atom": -0.71, "structure_is_from": "the Materials Project"}, {"formula": "Ca5Au2", "space_group": "C2/c", "share_of_atoms": 0.175, "formation_energy_eV_per_atom": -0.573, "structure_is_from": "the Materials Project"}], "energy_above_that_mixture_meV_per_atom": 60}, "structure": {"cell": {"a": 7.29}, "sites": [["Ca", "4a", 0, 0, 0], ["La", "4b", 0.5, 0.5, 0.5], ["Cu", "4c", 0.25, 0.25, 0.25], ["Au", "4d", 0.75, 0.75, 0.75]], "relaxed_in": "r²SCAN", "before_relaxation": {"source": "a calculated one from the Alexandria database", "space_group": "F-43m", "cell": {"a": 7.336}, "sites": [["Ca", "4a", 0, 0, 0], ["La", "4b", 0.5, 0.5, 0.5], ["Cu", "4c", 0.25, 0.25, 0.25], ["Au", "4d", 0.75, 0.75, 0.75]]}}, "notes_on_the_results": {"notes": ["No lower state came from starting with parallel or opposed spins."]}, "run_times": {"relaxation_and_ground_state": ["The learned potential PET-MAD, first guess at the structure, which DFT may not use (4 atoms): 10 s on 4 vCPUs (AMD EPYC).", "Our DFT code, r²SCAN single point, 9 runs: from 5 s (4 atoms, 432 k-points, light settings) to 29 s (8 atoms, 256 k-points, spin-polarised, light settings) on 4 vCPUs (AMD EPYC), summing to 1.7 min.", "Our DFT code, r²SCAN relaxation, 2 runs (4 atoms, 4 steps): 9 s (432 k-points) and 22 s (13×13×13 k-mesh) on 4 vCPUs (AMD EPYC).", "Our DFT code, r²SCAN single point with band energies (4 atoms, 8×8×8 k-mesh, bands at 96 k-points): 14 s on 4 vCPUs (AMD EPYC).", "Our DFT code, r²SCAN single point with density of states (4 atoms, 11×11×11 k-mesh): 16 s on 4 vCPUs (AMD EPYC).", "Our DFT code, r²SCAN+SOC single point with density of states (4 atoms, 11×11×11 k-mesh): 13 s on 16 vCPUs (AMD EPYC).", "Together these used 15 vCPU-minutes."]}}